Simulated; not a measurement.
{"formula": "Sr3PbF8", "space_group": "I4/mmm", "property": "band gap", "method": {"name": "HSE06, without phonons or spin–orbit coupling, but for the values that name the coupling", "program": "dft", "known_error": "In our tests on ten halides of Tl or Pb, HSE06 without spin–orbit coupling missed the measured gap by 0.3 eV on average, either way."}, "notes": ["The change that spin–orbit coupling makes to the gap is from HSE06 made self-consistent with it.", "In our tests on five halides of Tl or Pb, HSE06's gap with the coupling was 0.4 to 1.0 eV narrower than the measured one.", "Coordinates of k are in the reciprocal axes of the conventional cell."], "values": {"band_gap_eV": 6.78, "gap_type": "indirect", "valence_top_at": "zone-boundary point k = (0.5, 0.5, 0.5)", "conduction_bottom_at": "zone-boundary point k = (0, 0, 1)", "least_direct_gap_eV": 7.11, "least_direct_gap_at": "zone-boundary point k = (0.5, 0, 0.5)", "band_gap_with_spin_orbit_eV": 6.18, "least_direct_gap_with_spin_orbit_eV": 6.36}, "structure": {"cell": {"a": 5.824, "c": 11.646}, "sites": [["Sr", "2a", 0, 0, 0], ["Sr", "4d", 0, 0.5, 0.25], ["Pb", "2b", 0, 0, 0.5], ["F", "16m", 0.247, 0.247, 0.1264]], "relaxed_in": "r²SCAN", "starting_structure": "a calculated one, made by putting other elements into a structure from the Materials Project or the Crystallography Open Database and relaxing it with the learned potential PET-OMat"}, "ground_state": {"method": "r²SCAN", "program": "dft", "energy_above_hull_meV_per_atom": 0, "band_gap_eV": 5.81, "band_gap_with_spin_orbit_eV": 5.22, "magnetic_order": "none"}, "run_times": {"this_property": ["HSE06 single point with band energies, 2 runs (12 atoms): 9 s (16 k-points, bands at 2 k-points) and 14 s (32 k-points, bands at 4 k-points) on 16 vCPUs (AMD EPYC).", "HSE06+SOC single point with band energies (12 atoms, 16 k-points, bands at 2 k-points): 39 s on 16 vCPUs (AMD EPYC).", "Together these used 17 vCPU-minutes."]}}